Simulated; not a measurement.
{"film": "amorphous In–Zn oxide (In:Zn = 5:1)", "defect": "one added Cl", "method": "Plane-wave PAW DFT in our DFT code, at the one k-point (¼, ¼, ¼) and at the film's own fixed lattice. r²SCAN found the structures, with the middle of a smooth cutoff at 330 eV in the searches and then at 540 eV. HSE06, DD-PBE0 and HISS are single points at those structures, at 510 eV. DD-PBE0 has 1/ε∞ = 0.244 of exact exchange, by the film's calculated ε∞, and HISS is a double range-separated hybrid. An even number of electrons was relaxed without spin, and then tested for a lower magnetic state in r²SCAN, but not in the hybrids. \"HSE06, relaxed\" is no single point, but has each structure converged again in HSE06. At each charge DFT relaxed starting structures about the site. Where a first round of those gave a form of the wanted sort, with an even number of electrons, a learned potential proposed more. The lowest form of that sort was taken, which needn't be the lowest in the cell. Where hops were searched, it then settled, step by step, into any lower minimum that it reaches with its charge kept, either over less than 0.2 eV or, if that minimum is no hop away, by a way no higher than its lowest hop. The film wasn't annealed about it. Only the ion Cl⁻ was searched, between the film's atoms or in the place of an O that it pushes out. The first starts lay within about 3.5 Å of the chosen O, and were followed wherever they relaxed to. A formation energy has the Fermi level at the same method's conduction edge, counts Cl from ½Cl₂ at rest, and has Kumagai and Oba's correction for a charge's images. A site that has no such form, as one that traps nothing, has no value. Two sites that lead to one form count once. Each quantity is over the sites that have it in all the methods shown, if there are at least four, and a method that lacks over a fifth of its sites isn't shown. Any groups are by the metals about the defect's anion, or for a level or a filling about the O that was taken out.", "film's_making": "The film is modelled by 7 cubic, periodic and stoichiometric cells of 174 atoms, with no surface and no hydrogen of their own. A learned potential cooled each from a melt, at 30 K/ps from 1,900 to 700 K, at no pressure. Most compositions were cooled more slowly, but those like this one then tend to crystallise. 1 more of this film's cells was dropped for beginning to crystallise. r²SCAN relaxed the cells to zero pressure, though a cube keeps a shear stress of about 1 GPa, and aged them: it put a vacancy (neutral, and +2) or a proton at each O, or a hydride beside each metal atom, relaxed, undid that and relaxed again, and kept any form that was over 0.04 eV lower with no O–O or metal–metal bond. A wider search can still find lower ones. A sputtered or ALD film isn't made so, and its structure may differ.", "known_errors": {"levels": "At 30 sites of ten such defects in three compositions, r²SCAN's search was repeated with up to twice the starts and other random shakes. Of their 55 forms, 51 kept their energy within 0.05 eV. The other four differed by 0.3 to 0.5 eV (20 to 35% of r²SCAN's mean gap), two each way, so a search can miss a lower form. In cells four times as large, relaxed again in r²SCAN at the lower cutoff and with no new search, 55 formation energies moved by 0.13 eV, and 39 levels by 0.12 (root mean squares; both about 9% of that gap). Those of charged added O, of two holes and of two trapped electrons moved by up to 0.5. At the same structures, 16 r²SCAN levels differed in VASP by 0.04 eV, and 47 formation energies by 0.08 (root mean squares; 3 and 6% of that gap)."}, "lab_check": {"levels": "No energy or level of this defect in an amorphous film was compared with a measurement, so those and their trends with composition are unchecked. In crystals, the enthalpies of making ZnCl₂, GaCl₃ and InCl₃ from their metals' oxides and Cl₂, with O₂ given off, were compared with measured ones, at 298 K and with r²SCAN's harmonic modes. HSE06's were 0.06 eV off for each Cl (a root mean square; 25% of these small enthalpies), within our bar of 0.2 eV, r²SCAN's 28%, DD-PBE0's 24% and HISS's 9%. HSE06's changes between metals were off by 12% of the measured changes, within our bar of 50%. None has dispersion, which would lower these open crystals, so errors may cancel there. HSE06's gap of amorphous InGaZnO₄ is 21% under measured ones, and DD-PBE0's and HISS's are 8 to 9% over."}, "density_g/cm³": 6.63, "sites": "7 in 7 cells, each an O that was chosen at random, apart from its cell's others", "of_which_are_in_a_lower_form_of_their_cell,_to_which_the_defect_led,_and_needn't_be_typical": 1, "of_which_had_their_hops_searched,_and_so_could_settle_lower": 6, "mean_gap_eV": {"r²SCAN": 0.84, "HSE06": 1.87, "DD-PBE0": 2.5, "HISS": 2.77, "HSE06, relaxed": 1.94}, "the formation energy at charge −1, in eV": {"sites": 7, "mean": {"r²SCAN": -0.53, "HSE06": -0.42, "DD-PBE0": -0.71, "HISS": -1.14, "HSE06, relaxed": -0.46}, "standard_deviation": {"r²SCAN": 0.41, "HSE06": 0.47, "DD-PBE0": 0.47, "HISS": 0.6, "HSE06, relaxed": 0.48}, "least": {"r²SCAN": -1.1, "HSE06": -1.09, "DD-PBE0": -1.38, "HISS": -1.98, "HSE06, relaxed": -1.16}, "most": {"r²SCAN": 0.08, "HSE06": 0.17, "DD-PBE0": -0.11, "HISS": -0.29, "HSE06, relaxed": 0.13}}}